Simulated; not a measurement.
{"subject": "A step of wet etching: the Si–H bond of Si(OH)₃–H, attacked in water by OH⁻, with 3 further water molecules", "context": "The molecule can be a dissolved product of etching. The etchant is met in TMAH, KOH and ammonia baths. Clusters and etchants are crossed systematically, so this needn't be a workable etch, and one step's rate isn't a film's etch rate.", "cluster_smiles": "O[Si:1](O)(O)[H:2]", "etchant_smiles": "[OH-:3]", "numbered_atoms": "1 is the centre, 2 leaves it, and 3 or an atom like it attacks. Protons on N, O, S and halogens are free to move, so the names are of the starting forms.", "total_charge": -1, "method": {"search": "A learned potential (OrbMol-v2), with a correction for the solvent that we fitted to DFT, searched at random for the complexes, intermediates and saddles, with protons passing directly or by way of the other molecules. It kept only paths on which the named etchant breaks the named bond, though a water may bind the centre too, and which leave the cluster's other bonds whole. So an attack by another of the molecules, on another bond or on a capping group may be faster. Most of that search ran on a quicker network that we taught to copy the potential, which then refined the lowest. All structures are closed shells, so no path by way of radicals, or of the solid's own electrons and holes, was searched.", "structures_and_vibrations": "B3LYP-D4 in PySCF, in a C-PCM continuum of water with SMD's radii (but at least 2 Å for metals), then converged the lowest candidates, followed each saddle downhill to both its ends by relaxations in short steps, and gave the vibrations, by differences of its forces. Its basis is def2-SVP on H to F, and def2-TZVP on heavier atoms without the main groups' f functions, with diffuse functions on N, chalcogens and halogens. Every structure, vibration and energy here is from DFT or beyond. ", "energies": "Final energies are single points by PySCF, in the def2-TZVPD basis with density fitting, in SMD's continuum of water at 25 °C, with SMD18's radii for Br and I and at least 2 Å for each metal. Elements past Kr have def2's scalar-relativistic core potentials, and there is no other relativity, no spin–orbit coupling and no counterpoise correction. The second continuum is C-PCM, with 1.2 times the van der Waals radii (1.32 Å for H, and at least 2.4 Å for metals) and no surface tensions. The values in a vacuum are on the same structures. There most ions with two or more negative charges don't bind their last electrons, which only the basis holds in. CCSD(T) is a composite estimate of its basis limit in a vacuum, with ωB97M-V's solvation energy added: Hartree–Fock in quadruple zeta, MP2's correlation extrapolated from triple and quadruple zeta (both by PySCF), and Psi4's DLPNO-CCSD(T) less its local MP2 in triple zeta, with its normal cut-offs, but for a tight one on pairs and looser ones on triples. The bases are jun-cc-pV(n+d)Z for H, B to F and Al to Cl, cc-pwCVnZ for the d block, and aug-cc-pwCVnZ less its highest diffuse shell for the heavier p block, with core potentials from Cu on. The d block's outer cores and the heavier p block's d shells are correlated, and other cores are frozen. On 14 small reactions of ours, the local approximation was 0.014 eV (0.6% of their mean size) from canonical CCSD(T) on average, and at most 0.04 eV (3%), and bound every complex a little too weakly.", "charges_and_bond_orders": "Charges, Wiberg's bond orders (both in intrinsic atomic orbitals) and frontier levels are ωB97M-V's in SMD. Atoms are numbered by their lines in that point's own structure, and angles are in degrees.", "free_energies": "A free energy adds to each method's energy the zero-point and thermal terms of a rigid rotor and harmonic oscillator, with Grimme's free-rotor entropy for soft modes, at 1 mol/L. Each state is the lowest arrangement that was found for it, with no symmetry number or entropy of conformers, so values are for one bond. Changes of conformer and of hydrogen bonds, the moves of protons away from an intermediate's centre or within the reactants' and products' complexes, and a metal's uptake of water are all taken to be fast.", "barriers_and_rates": "The barrier is the largest rise in free energy along the path, from the separate reactants, their complex, or any intermediate that is reached before that rise's top. B3LYP-D4, with estimated thermal terms, judges which minima off the path are so reached. But where such a minimum seemed deep enough to raise the barrier, and its way in lay within about 30 kJ/mol of that top, ωB97M-V at 25 °C settles it for all methods. Every method's barrier is along the path that is lowest by ωB97M-V, which needn't be its own lowest. Rates are Eyring's, with no tunnelling or recrossing. The continuum is that of pure water at 25 °C at every temperature, which is a rough stand-in for a hot or concentrated bath, and its own entropy is counted in the energy. Bringing molecules together costs a gas's entropy here, so a barrier from the separate reactants probably grows too fast with temperature, by roughly 15 kJ/mol in 100 K, and these rates give no reliable activation energy."}, "known_errors": "These calculations missed their check against measurements, in every method. On 31 measured rates of molecules in water, ωB97M-V's barriers are 13 kJ/mol (17%) off on average, which is over a hundredfold in rate. It orders 49 of 53 clearly different pairs of molecules' rates rightly, but its differences are about as far off as the measured ones are large. Against 19 etch rates of Si, Ge and their compounds, each taken as one site's barrier, it's 27 kJ/mol (30%) off, and orders only 16 of 21 clear pairs rightly, so it doesn't predict selectivities. Its 22 activation energies are 30 kJ/mol (51%) too low on average. No molecule tested an oxidation, fluoride's attack on Si, or any bond of Si or Ge but Si–O, and nothing tested HfO₂, ZrO₂, a low-k film or any III–V compound but AlN. For Si–Si and Si–H bonds, ωB97M-V's barriers are 4 kJ/mol (5%) off on average against five etch rates of silicon, in baths with no oxidant. Water's own path also runs in such a bath, so a barrier above water's doesn't mean that this etchant slows the step. In our own tests, three new searches in place of the one, with an earlier and less thorough way of following them up, moved 102 barriers by 4 kJ/mol (6%) on average, 13 of them by over 10, and by at most 26. Converging and vibrating the structures again in a triple-zeta basis on every atom moved 21 smaller cases' barriers by 1.2 kJ/mol (1.4%) on average, and by at most 4. The forces leave out the grid's response. Adding it, on a finer grid, moved 34 structures' free energies by 0.3 kJ/mol on average (0.4% of a typical barrier), and by at most 3.", "separate_reactants": {"about": "The zero of every level is the cluster alone at 1 mol/L, and the etchant together with its waters at 1 mol/L, each in the continuum.", "cluster": {"centre": "Si2", "centre's_charge": 1.71, "centre's_neighbours": [{"atoms": "Si2–H6", "group": "H, which leaves", "length_ang": 1.467, "bond_order": 0.85, "charge": -0.22}, {"atoms": "Si2–O1", "group": "OH", "length_ang": 1.639, "bond_order": 0.76, "charge": -0.92, "hydrogen_bonds_accepted": 0, "angle_from_the_leaving_atom": 106}, {"atoms": "Si2–O3", "group": "OH", "length_ang": 1.643, "bond_order": 0.76, "charge": -0.92, "hydrogen_bonds_accepted": 0, "angle_from_the_leaving_atom": 105}, {"atoms": "Si2–O4", "group": "OH", "length_ang": 1.646, "bond_order": 0.74, "charge": -0.92, "hydrogen_bonds_accepted": 0, "angle_from_the_leaving_atom": 114}], "highest_filled_eV": -11.606, "lowest_empty_eV": 0.813}, "etchant_with_its_waters": {"molecules": "OH⁻ + 3 H₂O", "highest_filled_eV": -9.85}}, "mechanism": "associative: the centre takes a new group, and the bond breaks afterwards", "lowest_path_found": [{"point": "the reactants' complex", "molecules": "SiH₃O₃⁻ + 4 H₂O", "free_energy_at_25_C_kJ_per_mol": {"ωB97M-V": -8.5, "PBE0-D3(BJ)": -9.0, "r²SCAN-D4": -14.6, "LC-ωPBE-D3(BJ)": -1.1, "CCSD(T)": -7.4, "ωB97M-V in C-PCM": -12.0}, "energy_without_thermal_terms_by_ωB97M-V_kJ_per_mol": -87.7, "centre": "Si2", "centre's_charge": 1.61, "centre's_neighbours": [{"atoms": "Si2–H5", "group": "H, which leaves", "length_ang": 1.482, "bond_order": 0.83, "charge": -0.24}, {"atoms": "Si2–O1", "group": "OH", "length_ang": 1.668, "bond_order": 0.71, "charge": -0.96, "hydrogen_bonds_accepted": 0, "angle_from_the_leaving_atom": 104}, {"atoms": "Si2–O3", "group": "OH", "length_ang": 1.67, "bond_order": 0.71, "charge": -0.95, "hydrogen_bonds_accepted": 0, "angle_from_the_leaving_atom": 104}, {"atoms": "Si2–O4", "group": "O", "length_ang": 1.597, "bond_order": 0.95, "charge": -1.1, "hydrogen_bonds_accepted": 2, "angle_from_the_leaving_atom": 115}]}, {"point": "saddle 1", "what": "Between the two ends of its descents, Si2–O9 forms.", "unstable_mode_per_cm": "136i", "that_mode_mostly_changes": ["Si2–O9"], "free_energy_at_25_C_kJ_per_mol": {"ωB97M-V": 37.6, "PBE0-D3(BJ)": 40.1, "r²SCAN-D4": 31.6, "LC-ωPBE-D3(BJ)": 45.7, "CCSD(T)": 42.0, "ωB97M-V in C-PCM": 31.2}, "energy_without_thermal_terms_by_ωB97M-V_kJ_per_mol": -35.2, "centre": "Si2", "centre's_charge": 1.66, "centre's_neighbours": [{"atoms": "Si2–H5", "group": "H, which leaves", "length_ang": 1.469, "bond_order": 0.82, "charge": -0.24}, {"atoms": "Si2–O1", "group": "OH", "length_ang": 1.662, "bond_order": 0.72, "charge": -0.94, "hydrogen_bonds_accepted": 0, "angle_from_the_leaving_atom": 117}, {"atoms": "Si2–O3", "group": "OH", "length_ang": 1.678, "bond_order": 0.69, "charge": -0.94, "hydrogen_bonds_accepted": 0, "angle_from_the_leaving_atom": 99}, {"atoms": "Si2–O4", "group": "OH", "length_ang": 1.644, "bond_order": 0.75, "charge": -0.94, "hydrogen_bonds_accepted": 0, "angle_from_the_leaving_atom": 117}, {"atoms": "Si2–O9", "group": "OH", "length_ang": 2.504, "bond_order": 0.17, "charge": -0.92, "hydrogen_bonds_accepted": 2, "angle_from_the_leaving_atom": 76}]}, {"point": "intermediate 1", "what": "an adduct", "molecules": "SiH₅O₄⁻ + 3 H₂O", "free_energy_at_25_C_kJ_per_mol": {"ωB97M-V": 10.7, "PBE0-D3(BJ)": 15.4, "r²SCAN-D4": 10.8, "LC-ωPBE-D3(BJ)": 18.2, "CCSD(T)": 10.5, "ωB97M-V in C-PCM": 5.7}, "energy_without_thermal_terms_by_ωB97M-V_kJ_per_mol": -73.1, "centre": "Si2", "centre's_charge": 1.63, "centre's_neighbours": [{"atoms": "Si2–H5", "group": "H, which leaves", "length_ang": 1.546, "bond_order": 0.74, "charge": -0.34}, {"atoms": "Si2–O1", "group": "OH", "length_ang": 1.718, "bond_order": 0.63, "charge": -0.89, "hydrogen_bonds_accepted": 1, "angle_from_the_leaving_atom": 90}, {"atoms": "Si2–O3", "group": "OH", "length_ang": 1.709, "bond_order": 0.66, "charge": -0.94, "hydrogen_bonds_accepted": 0, "angle_from_the_leaving_atom": 91}, {"atoms": "Si2–O4", "group": "OH", "length_ang": 1.718, "bond_order": 0.63, "charge": -0.9, "hydrogen_bonds_accepted": 1, "angle_from_the_leaving_atom": 91}, {"atoms": "Si2–O6", "group": "OH", "length_ang": 1.758, "bond_order": 0.55, "charge": -0.91, "hydrogen_bonds_accepted": 1, "angle_from_the_leaving_atom": 177}]}, {"point": "saddle 2", "what": "Between the two ends of its descents, Si2–H5 breaks.", "unstable_mode_per_cm": "388i", "that_mode_mostly_changes": ["Si2–H5"], "free_energy_at_25_C_kJ_per_mol": {"ωB97M-V": 41.3, "PBE0-D3(BJ)": 42.2, "r²SCAN-D4": 36.3, "LC-ωPBE-D3(BJ)": 50.9, "CCSD(T)": 49.2, "ωB97M-V in C-PCM": 34.4}, "energy_without_thermal_terms_by_ωB97M-V_kJ_per_mol": -25.4, "centre": "Si2", "centre's_charge": 1.82, "centre's_neighbours": [{"atoms": "Si2–H5", "group": "H, which leaves", "length_ang": 2.223, "bond_order": 0.25, "charge": -0.53}, {"atoms": "Si2–O1", "group": "OH", "length_ang": 1.664, "bond_order": 0.7, "charge": -0.94, "hydrogen_bonds_accepted": 0, "angle_from_the_leaving_atom": 78}, {"atoms": "Si2–O3", "group": "OH", "length_ang": 1.663, "bond_order": 0.7, "charge": -0.9, "hydrogen_bonds_accepted": 1, "angle_from_the_leaving_atom": 84}, {"atoms": "Si2–O4", "group": "OH", "length_ang": 1.659, "bond_order": 0.71, "charge": -0.93, "hydrogen_bonds_accepted": 0, "angle_from_the_leaving_atom": 78}, {"atoms": "Si2–O6", "group": "OH", "length_ang": 1.661, "bond_order": 0.7, "charge": -0.96, "hydrogen_bonds_accepted": 0, "angle_from_the_leaving_atom": 174}]}, {"point": "intermediate 2", "what": "an intermediate with the bond broken and a new group on the centre", "molecules": "SiH₄O₄ + H⁻ + 3 H₂O", "free_energy_at_25_C_kJ_per_mol": {"ωB97M-V": 4.7, "PBE0-D3(BJ)": -2.0, "r²SCAN-D4": -10.3, "LC-ωPBE-D3(BJ)": 11.4, "CCSD(T)": 12.8, "ωB97M-V in C-PCM": -4.4}, "energy_without_thermal_terms_by_ωB97M-V_kJ_per_mol": -56.9, "centre": "Si2", "centre's_charge": 1.93, "centre's_neighbours": [{"atoms": "Si2–H5", "group": "H, which leaves", "length_ang": 4.23, "bond_order": 0, "charge": -0.53}, {"atoms": "Si2–O1", "group": "OH", "length_ang": 1.633, "bond_order": 0.76, "charge": -0.96, "hydrogen_bonds_accepted": 0, "angle_from_the_leaving_atom": 74}, {"atoms": "Si2–O3", "group": "OH", "length_ang": 1.636, "bond_order": 0.76, "charge": -0.96, "hydrogen_bonds_accepted": 0, "angle_from_the_leaving_atom": 72}, {"atoms": "Si2–O4", "group": "OH", "length_ang": 1.636, "bond_order": 0.76, "charge": -0.96, "hydrogen_bonds_accepted": 0, "angle_from_the_leaving_atom": 73}, {"atoms": "Si2–O6", "group": "OH", "length_ang": 1.642, "bond_order": 0.73, "charge": -0.92, "hydrogen_bonds_accepted": 0, "angle_from_the_leaving_atom": 178}]}, {"point": "saddle 3", "what": "Between the two ends of its descents, H11 moves from O3 to H5.", "unstable_mode_per_cm": "1231i", "that_mode_mostly_changes": ["H5–H11", "O3–H11"], "free_energy_at_25_C_kJ_per_mol": {"ωB97M-V": 7.1, "PBE0-D3(BJ)": 1.1, "r²SCAN-D4": -10.7, "LC-ωPBE-D3(BJ)": 14.3, "CCSD(T)": 14.1, "ωB97M-V in C-PCM": 3.4}, "energy_without_thermal_terms_by_ωB97M-V_kJ_per_mol": -47.1, "centre": "Si2", "centre's_charge": 1.9, "centre's_neighbours": [{"atoms": "Si2–H5", "group": "H₂, which leaves", "length_ang": 3.421, "bond_order": 0, "charge": -0.41}, {"atoms": "Si2–O1", "group": "OH", "length_ang": 1.651, "bond_order": 0.73, "charge": -0.96, "hydrogen_bonds_accepted": 0, "angle_from_the_leaving_atom": 82}, {"atoms": "Si2–O3", "group": "OH", "length_ang": 1.609, "bond_order": 0.87, "charge": -1.04, "hydrogen_bonds_accepted": 0, "angle_from_the_leaving_atom": 33}, {"atoms": "Si2–O4", "group": "OH", "length_ang": 1.644, "bond_order": 0.73, "charge": -0.96, "hydrogen_bonds_accepted": 0, "angle_from_the_leaving_atom": 114}, {"atoms": "Si2–O6", "group": "OH", "length_ang": 1.658, "bond_order": 0.7, "charge": -0.93, "hydrogen_bonds_accepted": 0, "angle_from_the_leaving_atom": 138}], "other_changing_bonds": [{"atoms": "O3–H11", "length_ang": 1.19, "bond_order": 0.43}, {"atoms": "H5–H11", "length_ang": 1.058, "bond_order": 0.44}], "other_imaginary_modes_counted_as_real_per_cm": ["12i"]}, {"point": "the products' complex", "molecules": "SiH₃O₄⁻ + H₂ + 3 H₂O", "free_energy_at_25_C_kJ_per_mol": {"ωB97M-V": -96.3, "PBE0-D3(BJ)": -89.0, "r²SCAN-D4": -101.8, "LC-ωPBE-D3(BJ)": -89.4, "CCSD(T)": -97.9, "ωB97M-V in C-PCM": -99.0}, "energy_without_thermal_terms_by_ωB97M-V_kJ_per_mol": -136.8, "centre": "Si2", "centre's_charge": 1.88, "centre's_neighbours": [{"atoms": "Si2–H5", "group": "H₂, which leaves", "length_ang": 3.84, "bond_order": 0, "charge": 0.0}, {"atoms": "Si2–O1", "group": "O", "length_ang": 1.584, "bond_order": 0.96, "charge": -1.09, "hydrogen_bonds_accepted": 2}, {"atoms": "Si2–O3", "group": "OH", "length_ang": 1.665, "bond_order": 0.69, "charge": -0.94, "hydrogen_bonds_accepted": 0}, {"atoms": "Si2–O4", "group": "OH", "length_ang": 1.655, "bond_order": 0.72, "charge": -0.96, "hydrogen_bonds_accepted": 0}, {"atoms": "Si2–O6", "group": "OH", "length_ang": 1.665, "bond_order": 0.69, "charge": -0.94, "hydrogen_bonds_accepted": 0}], "imaginary_modes_counted_as_real_per_cm": ["12i"]}], "barrier": {"at_25_C_kJ_per_mol": {"ωB97M-V": 49.8, "PBE0-D3(BJ)": 51.2, "r²SCAN-D4": 51.0, "LC-ωPBE-D3(BJ)": 52.0, "CCSD(T)": 56.6, "ωB97M-V in C-PCM": 46.4}, "range_over_the_methods_kJ_per_mol": 10.2, "that_range_as_percent_of_ωB97M-V's_barrier": 20, "by_ωB97M-V_it_runs": "from the reactants' complex to saddle 2", "its_parts_by_ωB97M-V_kJ_per_mol": {"energy_in_a_vacuum": 68.7, "the_continuum": -6.3, "zero_point_energy": -11.9, "thermal_enthalpy": -0.4, "minus_T_times_entropy": -0.2}, "the_same_rise_by_the_structures'_B3LYP-D4_kJ_per_mol": 75.8}, "rates": [{"celsius": 25, "barrier_by_ωB97M-V_kJ_per_mol": 49.8, "log10_of_the_rate_per_second_with_1_mol_per_L_of_etchant": {"ωB97M-V": 4.1, "PBE0-D3(BJ)": 3.8, "r²SCAN-D4": 3.9, "LC-ωPBE-D3(BJ)": 3.7, "CCSD(T)": 2.9, "ωB97M-V in C-PCM": 4.7}, "log10_of_the_dilute_rate_constant_from_the_separate_reactants_by_ωB97M-V_L_per_mol_s": 5.6}, {"celsius": 80, "barrier_by_ωB97M-V_kJ_per_mol": 52.1, "log10_of_the_rate_per_second_with_1_mol_per_L_of_etchant": {"ωB97M-V": 5.2, "PBE0-D3(BJ)": 5.0, "r²SCAN-D4": 5.3, "LC-ωPBE-D3(BJ)": 3.7, "CCSD(T)": 4.0, "ωB97M-V in C-PCM": 6.0}}], "another_path": {"mechanism": "associative: the centre takes a new group, and the bond breaks afterwards", "points": ["the reactants' complex", "saddle 1", "intermediate 1", {"point": "saddle 4", "what": "Between the two ends of its descents, Si2–H5 breaks and H12 moves from O4 to H5.", "unstable_mode_per_cm": "391i", "that_mode_mostly_changes": ["Si2–H5"], "free_energy_at_25_C_kJ_per_mol": {"ωB97M-V": 41.6, "PBE0-D3(BJ)": 42.9, "r²SCAN-D4": 37.3, "LC-ωPBE-D3(BJ)": 51.5, "CCSD(T)": 49.6, "ωB97M-V in C-PCM": 35.0}, "energy_without_thermal_terms_by_ωB97M-V_kJ_per_mol": -25.5, "centre": "Si2", "centre's_charge": 1.82, "centre's_neighbours": [{"atoms": "Si2–H5", "group": "H, which leaves", "length_ang": 2.216, "bond_order": 0.25, "charge": -0.53}, {"atoms": "Si2–O1", "group": "OH", "length_ang": 1.664, "bond_order": 0.7, "charge": -0.94, "hydrogen_bonds_accepted": 0, "angle_from_the_leaving_atom": 78}, {"atoms": "Si2–O3", "group": "OH", "length_ang": 1.647, "bond_order": 0.74, "charge": -0.93, "hydrogen_bonds_accepted": 0, "angle_from_the_leaving_atom": 85}, {"atoms": "Si2–O4", "group": "OH", "length_ang": 1.676, "bond_order": 0.67, "charge": -0.9, "hydrogen_bonds_accepted": 1, "angle_from_the_leaving_atom": 77}, {"atoms": "Si2–O6", "group": "OH", "length_ang": 1.661, "bond_order": 0.7, "charge": -0.96, "hydrogen_bonds_accepted": 0, "angle_from_the_leaving_atom": 177}]}, "the products' complex"], "barrier_at_25_C_kJ_per_mol": {"ωB97M-V": 50.1, "PBE0-D3(BJ)": 51.9, "r²SCAN-D4": 51.9, "LC-ωPBE-D3(BJ)": 52.6, "CCSD(T)": 56.9, "ωB97M-V in C-PCM": 47.0}}, "net_reaction": {"about": "That bond's reaction with the neutral reagent, between separate molecules in the continuum with no explicit water, each at 1 mol/L but for water, which is pure. Against eight measured equilibria, ωB97M-V's net reactions are 28 kJ/mol (109%) too favourable for the four in which HF replaces a borate's OH, and 6 (47%) off on average for the rest.", "smiles": "O + O[SiH](O)O >> O[Si](O)(O)O + [H][H]", "free_energy_at_25_C_kJ_per_mol": {"ωB97M-V": -88.4, "PBE0-D3(BJ)": -81.8, "r²SCAN-D4": -95.5, "LC-ωPBE-D3(BJ)": -84.6, "CCSD(T)": -87.6, "ωB97M-V in C-PCM": -95.7}, "energy_without_thermal_terms_by_ωB97M-V_kJ_per_mol": -77.0}, "starts_in_the_search": 8521, "series": ["Si–H, with OH or SiH₃ on the centre, in which what changes is the number of SiH₃ groups on the centre", "Si–H, with OH or GeH₃ on the centre, in which what changes is the number of GeH₃ groups on the centre", "Si–H, with H or OH on the centre, in which what changes is the number of OH groups on the centre", "Si–H, with OH or F on the centre, in which what changes is the number of F groups on the centre", "Si(OH)₃–H with each etchant"], "structures_ang": {"the separate cluster": ["O 0.189 -1.413 -0.868", "Si 0.120 0.157 -0.403", "O 1.232 0.567 0.734", "O -1.411 0.406 0.147", "H -0.138 -2.109 -0.278", "H 0.459 0.957 -1.584", "H 1.162 0.207 1.633", "H -1.613 1.229 0.619"], "the reactants' complex": ["O 1.958 0.916 -1.018", "Si 1.427 -0.656 -1.186", "O 0.176 -0.670 -2.292", "O 1.022 -1.322 0.208", "H 2.536 -1.337 -1.897", "O -1.534 -1.710 0.650", "O -0.078 2.170 0.463", "O 0.804 0.266 2.291", "O -1.947 0.501 -0.849", "H 1.327 1.496 -0.530", "H -0.655 -0.262 -1.966", "H -0.537 -1.609 0.496", "H -1.657 -1.588 1.603", "H 0.171 1.588 1.220", "H -0.822 1.698 0.030", "H 0.956 -0.362 1.513", "H 1.688 0.492 2.615", "H -1.971 -0.290 -0.247", "H -2.864 0.678 -1.104"], "saddle 1": ["O 0.063 -2.218 -1.101", "Si 0.928 -0.849 -1.473", "O 1.410 -1.172 -3.048", "O 0.030 0.514 -1.670", "H 2.251 -0.697 -0.854", "O 0.955 1.892 1.518", "O -2.105 -0.496 1.466", "O -1.499 1.911 0.199", "O 0.418 -0.556 0.961", "H -0.253 -2.137 -0.183", "H 0.706 -1.283 -3.705", "H -0.493 0.917 -0.938", "H 0.816 0.894 1.304", "H -2.244 -0.408 2.420", "H -1.092 -0.594 1.344", "H -1.878 1.140 0.680", "H -0.680 2.114 0.708", "H 1.001 -1.156 1.446", "H 1.664 2.185 0.926"], "intermediate 1": ["O 0.615 1.331 -0.466", "Si 1.223 -0.234 -0.831", "O 2.870 -0.647 -0.638", "O 0.150 -1.474 -1.347", "H 1.470 0.201 -2.294", "O 0.922 -0.646 0.850", "O -1.328 2.391 1.118", "O -2.404 -1.575 -0.249", "O -1.464 -0.259 2.056", "H 0.635 1.895 -1.252", "H 3.363 -0.532 -1.463", "H 0.097 -1.517 -2.313", "H 1.244 -1.529 1.076", "H -0.591 2.028 0.562", "H -0.898 2.999 1.738", "H -2.229 -1.120 0.604", "H -1.518 -1.571 -0.680", "H -1.586 0.697 1.873", "H -0.570 -0.436 1.655"], "saddle 2": ["O -1.199 1.225 0.886", "Si -0.039 0.088 1.246", "O 0.411 -0.889 -0.021", "O -0.002 -0.586 2.762", "H -1.892 -1.142 1.252", "O 1.303 1.053 1.411", "O -1.621 -2.705 -0.529", "O 1.956 2.553 -0.838", "O 1.578 0.227 -2.236", "H -2.063 0.793 0.788", "H -0.238 -1.568 -0.317", "H -0.761 -1.182 2.866", "H 1.527 1.626 0.643", "H -1.873 -2.082 0.250", "H -2.194 -2.426 -1.261", "H 1.814 1.794 -1.456", "H 1.251 3.184 -1.050", "H 0.900 0.260 -2.928", "H 1.142 -0.223 -1.471"], "intermediate 2": ["O -1.833 0.263 1.054", "Si -0.749 -0.883 1.472", "O 0.694 -0.241 1.900", "O -0.563 -2.016 0.307", "H 0.879 1.069 -1.909", "O -1.417 -1.592 2.794", "O 2.381 0.353 -0.093", "O -0.964 2.128 -0.655", "O -0.139 -1.155 -2.189", "H -1.523 0.981 0.434", "H 1.343 -0.017 1.176", "H -0.412 -1.707 -0.630", "H -0.949 -2.335 3.201", "H 2.942 1.115 0.118", "H 1.785 0.672 -0.850", "H -0.573 2.890 -0.200", "H -0.194 1.714 -1.170", "H 0.269 -0.230 -2.104", "H -0.976 -1.011 -2.657"], "saddle 3": ["O -1.497 1.039 0.523", "Si -1.108 -0.291 1.421", "O 0.469 -0.347 1.731", "O -1.718 -1.618 0.666", "H 2.047 0.561 0.411", "O -2.002 -0.296 2.817", "O 0.650 2.618 -0.125", "O 1.613 -0.582 -1.817", "O -0.766 -1.917 -1.859", "H -0.764 1.654 0.276", "H 1.291 0.134 1.016", "H -1.405 -1.756 -0.264", "H -1.747 0.346 3.494", "H 1.293 1.880 0.044", "H 0.708 2.780 -1.080", "H 1.795 -0.153 -0.938", "H 2.363 -1.181 -1.958", "H 0.099 -1.430 -1.860", "H -1.320 -1.443 -2.498"], "the products' complex": ["O -0.663 0.556 0.640", "Si 0.417 -0.510 1.091", "O 1.842 0.137 1.658", "O 0.882 -1.563 -0.098", "H 2.977 1.377 -1.060", "O -0.164 -1.373 2.390", "O -2.390 0.049 -1.225", "O -0.084 3.124 0.522", "O -1.107 -2.247 -1.871", "H -0.280 2.138 0.585", "H 2.376 0.615 1.007", "H 0.190 -1.839 -0.748", "H 0.389 -2.102 2.707", "H -3.247 -0.093 -0.797", "H -1.742 0.260 -0.469", "H 0.682 3.258 1.097", "H 2.388 1.837 -0.912", "H -0.812 -2.193 -2.792", "H -1.656 -1.431 -1.725"], "saddle 4": ["O 0.322 -1.702 -0.280", "Si 0.341 -0.077 -0.635", "O 0.538 0.386 -2.204", "O -0.630 0.890 0.330", "H -1.704 -0.652 -1.267", "O 1.849 0.345 -0.082", "O -1.872 -0.035 -3.574", "O -0.172 1.015 3.034", "O 2.282 -0.142 2.618", "H -0.543 -2.076 -0.513", "H -0.229 0.268 -2.804", "H -1.562 0.702 0.124", "H 2.041 0.135 0.860", "H -1.927 -0.355 -2.601", "H -1.870 -0.850 -4.100", "H -0.385 1.036 2.070", "H -0.103 1.945 3.299", "H 1.415 0.251 2.888", "H 2.210 -1.083 2.837"]}, "run_times": ["search by a learned potential (OrbMol-v2) plus a model of solvation, 2 runs (11 to 19 atoms): 298 to 1,248 s each on 16 vCPUs (AMD EPYC).", "convergence of saddles, with the descents to their ends, by B3LYP-D4 in C-PCM water, in PySCF, 4 runs (19 atoms): 364 to 396 s each on 8 vCPUs (AMD EPYC).", "relaxation of the lowest candidates by B3LYP-D4 in C-PCM water, in PySCF, 4 runs (19 atoms): 216 to 272 s each on 8 vCPUs (AMD EPYC).", "vibrations by B3LYP-D4 in C-PCM water, in PySCF, 8 runs (19 atoms): 214 to 332 s each on 16 vCPUs (AMD EPYC, Intel Xeon).", "search by a learned potential (OrbMol-v2) plus a model of solvation, 4 runs (2 to 9 atoms): 10 to 208 s each on 4 vCPUs (AMD EPYC).", "relaxation of the lowest candidates by B3LYP-D4 in C-PCM water, in PySCF, 5 runs (2 to 11 atoms): 12 to 108 s each on 4 vCPUs (AMD EPYC).", "vibrations by B3LYP-D4 in C-PCM water, in PySCF, 5 runs (2 to 11 atoms): 4 to 101 s each on 4 vCPUs (AMD EPYC).", "def2-TZVPD single points in PySCF, in four functionals in SMD water, and in ωB97M-V also in C-PCM and a vacuum, 13 runs (2 to 19 atoms): 5 to 352 s each on 4 vCPUs (AMD EPYC, Intel Xeon)."]}